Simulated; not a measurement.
{"formula": "TlCaVCl6", "space_group": "P312", "property": "Bader charges", "method": {"name": "r²SCAN+U+rVV10 (U = 1 eV on V), with Bader's analysis of the density", "program": "our DFT code", "known_error": "In our tests on over 100 crystals, our DFT code's and VASP's mean charges of an element differed by 0.01 e in the median, and by about 0.3 e at most, in perchlorates, where our DFT code's match a calculation with all the electrons."}, "notes": ["A Bader charge is not an oxidation state: in a salt it's usually smaller, and in an alloy it also counts how the atoms share the space.", "Our own script averages the atoms' charges, and gives any maximum of the density on a bond between two like atoms of a non-metal or metalloid to those atoms.", "The values leave out spin–orbit coupling.", "The remaining notes are on the crystal's structure and ground state.", "In our tests on five chlorides and bromides, the gap in r²SCAN with a U was up to 1.5 eV too narrow.", "r²SCAN+U+rVV10 can choose the wrong magnetic order, or give one to a crystal that really has none."], "caution": "The crystal's structure or ground state is in some doubt; see the notes after the results.", "structure": {"cell": {"a": 6.719, "c": 6.679}, "sites": [["Tl", "1a", 0, 0, 0], ["Ca", "1d", "1/3", "2/3", 0.5], ["V", "1f", "2/3", "1/3", 0.5], ["Cl", "6l", 0.3834, 0.0358, 0.7092]], "relaxed_in": "r²SCAN+U+rVV10 (U = 1 eV on V)", "starting_structure": "a calculated one from the Alexandria database"}, "values": {"mean_charges_e": {"Tl": 0.8, "Ca": 1.6, "V": 1.8, "Cl": -0.7}, "mean_basin_volumes_Å3": {"Tl": 32.6, "Ca": 13.2, "V": 9.4, "Cl": 32.8}}, "ground_state": {"method": "r²SCAN+U+rVV10", "program": "our DFT code", "energy_above_hull_meV_per_atom": 45, "magnetic_order": "ferromagnetic", "kind_of_order_is_decided_in_this_method": false}, "notes_on_the_results": {"notes": ["The basins leave out 4% of the cell, where the density is under 0.001 electrons per bohr³.", "The remaining notes are on the crystal's structure and ground state.", "The magnetic order is undecided, since the lowest states are too close to rank with confidence.", "The gap depends on the order: in r²SCAN+U+rVV10 and on the same k-points, another state, with opposed spins and no net moment, has a gap that is 0.17 eV wider."]}, "run_times": {"this_property": ["Our DFT code, r²SCAN+U+rVV10 single point with Bader charges (9 atoms, 192 k-points, spin-polarised): 36 s on 16 vCPUs (Intel Xeon)."]}}